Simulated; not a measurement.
{"formula": "SrCo(PO4)2", "space_group": "R-3", "property": "effective masses", "method": {"name": "r²SCAN+U without spin–orbit coupling or phonons, as the bare bands' conductivity masses, averaged over each edge's carriers at 300 K", "program": "The DFT code and BoltzTraP2 26.3.1"}, "notes": ["A carrier's mass is the harmonic mean over directions.", "The distance to the next band is the least at one k-point, among the states within 0.1 eV of the edge.", "The masses are averaged over magnetic domains.", "The moments are held in their order, which a real crystal may have lost at 300 K. Another order, even of nearly the same energy, can halve or double a heavy mass.", "Values are capped at 50 mₑ. A heavier mass is only rough, and the interpolation's noise can make it far too light.", "These masses can depend strongly on the U, and with the same U two codes differed by a quarter in one of our tests. Real carriers in such a crystal may hop as small polarons, which are left out.", "The remaining notes are on the crystal's structure and ground state.", "In our tests on oxides, the gap in r²SCAN with a U missed measured ones by 0.5 eV on average, and was about as often too wide as too narrow.", "r²SCAN+U can choose the wrong magnetic order, or give one to a crystal that really has none."], "caution": "Some of these results are doubtful; see the notes after them.", "values": {"electron_mass_mₑ": 18, "electron_masses_by_direction_mₑ": {"in the ab plane": 12, "along c": "over 50"}, "electron_density_of_states_mass_mₑ": 11, "effective_density_of_conduction_states_at_300_K_per_cm3": 9.5e+20, "distance_to_the_next_conduction_band_of_its_spin_eV": 0.23, "hole_mass_mₑ": 4.4, "hole_masses_by_direction_mₑ": {"in the ab plane": 3.4, "along c": 12}, "hole_density_of_states_mass_mₑ": 8.2, "effective_density_of_valence_states_at_300_K_per_cm3": 5.9e+20, "distance_to_the_next_valence_band_of_its_spin_eV": 0.01}, "structure": {"cell": {"a": 4.648, "c": 21.662}, "sites": [["Sr", "3a", 0, 0, 0], ["Co", "3b", 0, 0, 0.5], ["P", "6c", 0, 0, 0.2385], ["O", "6c", 0, 0, 0.3086], ["O", "18f", 0.0034, 0.3615, 0.8843]], "relaxed_in": "r²SCAN+U (U = 2.3 eV on Co)", "starting_structure": "a calculated one from the Alexandria database"}, "ground_state": {"method": "r²SCAN+U", "program": "dft", "energy_above_hull_meV_per_atom": 117, "magnetic_order": "antiferromagnetic"}, "notes_on_the_results": {"notes": ["Electrons: 12.1 mₑ in the ab plane and 260 along c, with a harmonic mean of 17.7. Their density-of-states mass, with all bands and valleys, is 11.3 mₑ. At the edge's own wavevector, the next band of its spin lies 0.30 eV higher. Among the states within 0.1 eV of the edge, that vertical distance falls to about 0.23 eV.", "The gap of these bands, 1.33 eV, is well under HSE06's, 2.43, but HSE06 can overstate the gaps of such compounds, so either may be the nearer.", "The magnetic cell is twice as large as the crystal's primitive cell. That folds the bands, so the next band can be the same one, brought from another wavevector."], "on_the_method": {"known_error": "We have no test on magnets or on bands as narrow as its electrons' and holes', whose masses depend strongly on the functional and the U, and whose real carriers often hop as small polarons."}}, "run_times": {"this_property": ["r²SCAN+U single point with band energies, 6 runs (24 atoms, 196 k-points, spin-polarised): from 45 s (bands at 42 k-points) to 2.5 min (bands at 320 k-points) on 16 vCPUs (Intel Xeon), summing to 9.1 min.", "BoltzTraP2, band interpolation and Boltzmann transport (24 atoms, 20 bands, 409 irreducible k-points): 14 s on 4 vCPUs (Intel Xeon).", "Together these used 2.4 vCPU-hours."]}}